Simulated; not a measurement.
{"formula": "Pb2SeS", "space_group": "R-3m", "property": "orbital make-up of the electronic states", "method": {"name": "r²SCAN+rVV10, with Löwdin's projections of the states", "program": "our DFT code", "known_error": "In our tests on 61 crystals, our DFT code and VASP agreed within 0.05 eV on a centre and 1 point on a share nine times in ten, but another choice of orbitals often changes a share by 10 to 60% of itself, and typically moves a centre by 0.1 eV, or by 0.3 for an early metal's d and 0.7 for a metal's p."}, "notes": ["Our DFT code projects the states on free atoms' orbitals, made orthogonal by Löwdin's method, and our own script averages over energy, so counts and shares are approximate.", "A shell's centre is the mean energy of the middle 80% of its filled states, over all its element's atoms, and its marks are the means around their 10% and 90% points. Its count includes its share of the bonds, so a formally empty shell has one too.", "Energies are from the valence-band top, and states are counted down to −17 eV. A shell may have gaps between its marks, so its centre is a mean and needn't be a level. Weight in a distant band can pull a mark far out, and the centre too.", "The shares of the highest filled and the lowest empty state are means over any states that are degenerate with them. Those within 0.3 eV can differ, since a flatter band nearby can outweigh that state.", "The rest of the states lies in shells that aren't named, such as most elements' outer s, or in no orbital, as between the atoms.", "These states are calculated without spin–orbit coupling, which would split Pb 6p and Se 4p, and could mix or swap the make-up of the band edges.", "The remaining notes are on the crystal's structure and ground state.", "The ground state's two gaps alone don't show whether spin–orbit coupling has inverted the bands.", "Without spin–orbit coupling, the gap in r²SCAN+rVV10 of a compound of Pb, Bi or Po can be far wider than the real one, as it is in PbTe and Bi₂Te₃.", "With spin–orbit coupling a gap in r²SCAN+rVV10 is usually too narrow, unless the bands are inverted, so it needn't be nearer the real one than the gap without."], "caution": "The crystal's structure or ground state is in some doubt; see the notes after the results.", "values": {"filled_shells": {"Pb 6s": {"electrons_per_atom": 1.9, "centre_eV": -7.53, "lower_mark_eV": -9.7, "upper_mark_eV": -1.7}, "Pb 6p": {"electrons_per_atom": 1.6, "centre_eV": null, "lower_mark_eV": null, "upper_mark_eV": -1.7}, "Se 4p": {"electrons_per_atom": 4.6, "centre_eV": -2.51, "lower_mark_eV": -5.7, "upper_mark_eV": -1.0}, "S 3p": {"electrons_per_atom": 4.7, "centre_eV": -2.74, "lower_mark_eV": -5.7, "upper_mark_eV": -1.1}}, "shares_within_0.3_eV_of_the_valence_band_top_percent": {"Se 4p": 32, "S 3p": 31, "Pb 6s": 25, "Pb 6p": 9, "the rest": 3}, "shares_within_0.3_eV_of_the_conduction_band_bottom_percent": {"Pb 6p": 70, "Se 4p": 3, "S 3p": 3, "Pb 6s": 1, "the rest": 22}, "shares_of_the_highest_filled_state_percent": {"Se 4p": 38, "S 3p": 32, "Pb 6s": 29, "the rest": 2}, "shares_of_the_lowest_empty_state_percent": {"Pb 6p": 75, "the rest": 25}}, "structure": {"cell": {"a": 4.272, "c": 20.928}, "sites": [["Pb", "6c", 0, 0, 0.2469], ["Se", "3a", 0, 0, 0], ["S", "3b", 0, 0, 0.5]], "relaxed_in": "r²SCAN+rVV10", "starting_structure": "a calculated one from the Materials Project"}, "ground_state": {"method": "r²SCAN+rVV10", "program": "our DFT code", "energy_above_hull_meV_per_atom": 4, "magnetic_order": "none"}, "notes_on_the_results": {"notes": ["Part of Pb 6p lies far down, among the s bands, which pull its lower mark down to −12.9 eV, and can pull its centre too, which comes out at −4.33 eV, so neither is given as a value.", "The remaining notes are on the crystal's structure and ground state.", "Learned potentials relaxed some other structures of this formula and put them higher, and DFT didn't calculate them, so one may still be lower."]}, "run_times": {"this_property": ["Our DFT code, r²SCAN+rVV10 single point with density of states (4 atoms, 8×8×8 k-mesh, 15×15×15 k-mesh for the density of states): 9 s on 16 vCPUs (AMD EPYC)."]}}